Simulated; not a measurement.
{"formula": "Sr3Ta6Si4O26", "space_group": "P-62m", "property": "Pockels effect", "method": {"name": "r²SCAN perturbation theory for χ⁽²⁾, the Raman tensors, the Born charges and the vibrations at Γ, in a clamped cell at 0 K and at low optical frequency", "program": "The DFT code, with our own scripts for combining those by Veithen, Gonze and Ghosez's formula", "known_error": "In our tests on ten bulk crystals with gaps over 1.5 eV in r²SCAN, a main entry was typically 16% from the measured one and 0.6 to 1.3 times it, but three or four times off against films of AlN and GaN, and other entries were rougher."}, "notes": ["r is in Voigt's notation, with x along a and z along c. Symmetry gives the entries that aren't listed, and all change sign in the inverted crystal.", "Each largest value is over all polarisations of the light and directions of the field. The field's sense, which isn't given, is the one that makes r positive, and its parts' signs follow that.", "A field E changes the refractive index n by −n³rE/2.", "The values leave out spin–orbit coupling.", "The remaining notes are on the crystal's structure and ground state.", "In a wide-gap oxide of Ti, V, Nb, Ta, Mo or W, the gap in r²SCAN is typically 0 to 15% below the measured edge of absorption, by our tests."], "values": {"largest_r_pm_per_V": 0.21, "largest_n3r_pm_per_V": 1.42, "largest_n3r_over_the_permittivity_along_the_field_pm_per_V": 0.05, "of_the_largest_r": {"light_polarised": "along a", "field": "along a", "electrons_part_pm_per_V": 0.19, "ions_part_pm_per_V": 0.03, "clamped_permittivity_along_the_field": 30.4, "vibrations_that_give_most": [{"frequency_cm-1": 296, "part_pm_per_V": 0.89, "kinetic_energy": "74% on O and 22% on Ta"}, {"frequency_cm-1": 121, "part_pm_per_V": -0.59, "kinetic_energy": "70% on O and 20% on Ta"}]}, "r_pm_per_V": {"r11": -0.21}, "electrons_parts_pm_per_V": {"r11": -0.19}, "ions_parts_pm_per_V": {"r11": -0.03}, "refractive_indices_for_light_polarised": {"across c": 1.887, "along c": 2.045}}, "structure": {"cell": {"a": 8.932, "c": 7.633}, "sites": [["Sr", "3f", 0.3993, 0, 0], ["Ta", "6i", 0.7616, 0, 0.255], ["Si", "4h", "1/3", "2/3", 0.2891], ["O", "2d", "1/3", "2/3", 0.5], ["O", "3f", 0.7848, 0, 0], ["O", "3g", 0.713, 0, 0.5], ["O", "6i", 0.187, 0, 0.2713], ["O", "12l", 0.1774, 0.6868, 0.2061]], "relaxed_in": "r²SCAN", "starting_structure": "a measured one from the Crystallography Open Database"}, "ground_state": {"method": "r²SCAN", "program": "dft", "energy_above_hull_meV_per_atom": 5, "magnetic_order": "none"}, "notes_on_the_results": {"notes": ["The electrons' response keeps r²SCAN's own gap, which is about 3.7 eV on its k-mesh, though a mesh can miss the band edges. The cell is clamped, as above its acoustic resonances, so the part that a piezoelectric strain adds is left out.", "An assumed error of 0.06 eV/Å² in the force constants could change the largest r by about 0.11 pm/V.", "The product n³r is largest for about the same light and field as r.", "The ratio of n³r to the clamped permittivity along the field is largest for about the same light and field as r."]}, "run_times": {"this_property": ["r²SCAN DFPT Raman tensors and χ⁽²⁾ with their ground state (39 atoms, 2×2×2 k-mesh, 4×4×4 k-mesh for the density and further k-points of its own for the field's response): 6.2 min on 16 vCPUs (Intel Xeon 6975P-C).", "r²SCAN DFPT Γ-point phonons, permittivity and Born charges with their ground state (39 atoms, 3×3×3 k-mesh, further k-points of its own for the field's response): 2.7 min on 16 vCPUs (AMD EPYC).", "Together these used 2.4 vCPU-hours."]}}